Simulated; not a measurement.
{"formula": "MgCd7O8", "space_group": "P3m1", "property": "lattice thermal conductivity", "of": {"temperature_K": 600}, "method": {"name": "the phonons' Boltzmann equation with three-phonon, four-phonon and isotope scattering, and wave-like tunnelling between branches, on forces from r²SCAN", "program": "The DFT code, phono3py 4.13 and FourPhonon 1.3, with our own scripts for the force constants", "known_error": "In our tests near 300 K, some in PBEsol, crystals that were too anharmonic for this method or had imaginary modes came out at 0.3 to 4 times the measured value."}, "notes": ["Mg and Cd are ordered here on sites with like surroundings, over which a real sample may mix them at random. The conductivity is the ordered model's. Scattering by disorder is left out, so the disordered alloy's may be several times lower, above all where it mixes unlike masses.", "This cell is nearly made up of copies of a smaller one, whose branches it folds together, so tunnelling's share isn't settled. In our test, on structures that a learned potential relaxed and with its forces, practically pure MgO, Si and AlN in cells of 16 to 64 atoms got 11 to 25% less conductivity than in their own cells, and up to 22% of it counted as tunnelling, against under 1%.", "An element's sites are numbered in the order in which the structure lists them.", "Wavevectors q are in the reciprocal axes of the conventional cell.", "The remaining notes are on the crystal's structure and ground state.", "The gap of an oxide of Zn, Cd, In or tetravalent Sn in r²SCAN is often half the real one."], "caution": "Some of these results are doubtful; see the notes after them.", "structure": {"cell": {"a": 7.184, "c": 5.597}, "sites": [["Mg", "1a", 0, 0, 0], ["Cd", "1b", "1/3", "2/3", 0.4919], ["Cd", "3d", 0.5026, 0.4974, 0.9916], ["Cd", "3d", 0.8376, 0.1624, 0.498], ["O", "1a", 0, 0, 0.3512], ["O", "1b", "1/3", "2/3", 0.8873], ["O", "3d", 0.5019, 0.4981, 0.3877], ["O", "3d", 0.8464, 0.1536, 0.8947]], "relaxed_in": "r²SCAN", "starting_structure": "a calculated one, made by putting other elements into a structure from the Materials Project or the Crystallography Open Database and relaxing it with the learned potential PET-OMat"}, "values": {"conductivity_W_per_m_K": null}, "ground_state": {"method": "r²SCAN", "program": "dft", "energy_above_hull_meV_per_atom": 89, "magnetic_order": "none"}, "notes_on_the_results": {"notes": ["The conductivity isn't settled, since in displacements as large as thermal motion's at 600 K the cubic forces are 33.8% of the harmonic ones, and we trust force constants of the lattice at rest only up to 30%. Its phonons' widths are on average 3.8% of their frequencies. The fitted force constants give no imaginary phonon.", "The solution itself came to 2.80 W/(m K), as a mean over directions. That and the figures below may be far off, and count as no values. In our tests, crystals that were too anharmonic mostly came out at 0.4 to 0.9 times their measured conductivities, but CuI at 4 times. The force constants were fitted to the forces in 86 randomly displaced supercells, with Born charges found by perturbation theory with r²SCAN.", "By direction, the solution came to 2.52 W/(m K) in the plane of a and b, and 3.36 along c.", "The heat capacity is 2.53 MJ/(m³ K). In displacements as large as classical thermal motion's, the cubic forces are 34% of the harmonic ones. The strongest bonds set that figure, which says little of a loosely held atom. Over all the modes, most of which carry little heat, the phonons' widths are on average 3.8% of their frequencies. Four-phonon collisions make 28% of the scattering of those that carry the heat.", "Half of the heat is carried by phonons below 46 cm⁻¹, and nine tenths below 98, in a spectrum that reaches 542 and whose widest gap runs from 185 to 252. Half is carried by free paths of over 9.9 nm, in modes that hold 2.1% of the heat capacity. Half is carried by phonons that are faster than 1.7 km/s, and half by those that live longer than 5.6 ps. These medians follow whichever modes still carry the heat, so more scattering can raise them.", "By frequency, in steps of 20 cm⁻¹ from zero, the shares of the heat are 13, 30, 18, 18, 11, 3 and 2%, with 5% above 140. By branch, counted from the lowest at each wavevector, the first 6 carry 18, 21, 15, 4, 5 and 3%, and the other 42 together 34%.", "These are the 8 modes with the largest shares of the heat on this mesh of 441 wavevectors, each with its number of equivalent wavevectors, its frequency, speed and lifetime, and their joint share: branch 3 at q = (1/7, 0, 0), ×6, 36 cm⁻¹, 4.5 km/s, 20 ps, 7.2%; branch 2 at q = (1/7, 0, 0), ×6, 16 cm⁻¹, 2.0 km/s, 58 ps, 4.1%; branch 3 at q = (0, 0, 1/9), ×2, 31 cm⁻¹, 4.6 km/s, 22 ps, 2.5%; branch 1 at q = (1/7, 0, 0), ×6, 13 cm⁻¹, 1.6 km/s, 40 ps, 1.9%; branch 1 at q = (1/7, 0, 1/9), ×6, 15 cm⁻¹, 2.7 km/s, 17 ps, 1.9%; branch 1 at q = (0, 1/7, 1/9), ×6, 14 cm⁻¹, 2.7 km/s, 14 ps, 1.6%; branch 3 at q = (1/7, 0, 1/9), ×6, 46 cm⁻¹, 4.3 km/s, 5.5 ps, 1.5%; branch 2 at q = (1/7, 1/7, 1/9), ×12, 26 cm⁻¹, 1.8 km/s, 19 ps, 1.5%. The modes nearest Γ also stand for the longer waves that the mesh misses, so their shares, and those of the lowest frequencies, depend on the mesh. The four-phonon rates are sampled at random, so the lifetime and share of a mode that is scattered mostly that way can be far off.", "It would be 45% higher without four-phonon scattering, 1% higher with one isotope of each element, and 3% lower by relaxation times, which treat every collision as resisting the flow. Tunnelling between modes gives 14% of it, or 0.39 W/(m K), which is left out of the shares of the heat above. Our own correction for the longest sound waves, which phono3py's mesh samples poorly, gives 10% of the conductivity. In grains of 100 nm, whose walls scatter every phonon, it is 2.32 W/(m K), or 83% as much. That includes 0.39 W/(m K) of tunnelling, which was calculated again with the walls' scattering added to the modes' widths. Of the heat in those grains, tunnelling aside, half is carried below 58 cm⁻¹ and nine tenths below 106, and the lowest three branches carry 46%. With tunnelling, the conductivity within such a grain is 2.05 W/(m K) along a, 2.05 along b and 2.87 along c. Tunnelling isn't calculated again for the mean values without four-phonon scattering and with one isotope of each element, but is held at 0.39 W/(m K).", "By the fitted force constants, the lowest optical mode at Γ is 44 cm⁻¹, moving the atoms mostly perpendicular to c, with 90% of its kinetic energy on Cd (53% on Cd3 and 37% on Cd2); and the lowest mode of the waves that double the cell, at M, is 35 cm⁻¹, moving the atoms mostly perpendicular to c, with 88% of its kinetic energy on Cd (36% on Cd2 and 29% on Cd3) and 11% on O. Under 40 cm⁻¹ the fit can be off by tens of cm⁻¹, and can hide a weak instability. A mode can be low because its atoms are heavy, so these shares needn't show which atom is held most loosely.", "A separate calculation of its harmonic spectrum, by frozen waves, found no imaginary mode at its own wavevectors."]}, "run_times": {"this_property": ["Drawing of randomly displaced supercells: 2 s on 4 vCPUs (AMD EPYC).", "r²SCAN single point, 90 runs: from 9 s (64 atoms, 6 k-points) to 45 s (80 atoms, 12 k-points) on 16 vCPUs (AMD EPYC), summing to 32 min.", "r²SCAN DFPT permittivity and Born charges with their ground state (16 atoms, 189 k-points, further k-points of its own for the field's response): 2.4 min on 16 vCPUs (AMD EPYC).", "phono3py and FourPhonon, phonon Boltzmann transport with three-phonon scattering and randomly sampled four-phonon processes, after a fit of force constants to given forces (16 atoms, 441 three-phonon q-points): 12 min on 16 vCPUs (AMD EPYC).", "Together these used 12 vCPU-hours."]}}